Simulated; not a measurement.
{"formula": "La2Zr3Sn4", "space_group": "P2_1/c", "property": "electric field gradients and quadrupole couplings", "method": {"name": "r²SCAN", "program": "dft", "known_error": "In our tests on 74 crystals, none a known magnet or with a U, 83 quadrupole couplings lay typically 10% from the measured ones, but small ones can be far off, and in four salts with nearly degenerate d orbitals Fe's Mössbauer splittings were mostly 1.6 to 3 times too large."}, "notes": ["The gradients are for atoms at rest. Vzz is the tensor's principal value of largest size. A coupling is the size of eQVzz/h, for the isotope's tabulated quadrupole moment Q (Stone, IAEA, INDC(NDS)-0833, 2021). A site's number counts its element's sites in the structure's order.", "Spin–orbit coupling is left out, which can move the gradients at and beside Sn. In our tests it moved some heavy elements' by next to nothing, and Bi's in Bi₂Se₃ by over half.", "The gradients are those of the magnetic state, whose order, uneven filling of the orbitals or slight distortion can give a site a gradient or an asymmetry that the structure's symmetry forbids. Where it makes a site's atoms differ, the largest is given. An NQR line leaves out the hyperfine field of that order, which would split it."], "caution": "The crystal's structure or ground state is in some doubt; see the notes after the results.", "structure": {"cell": {"a": 8.02, "b": 8.011, "c": 7.894, "beta": 110}, "sites": [["La", "4e", 0.3133, 0.1688, 0.4416], ["Zr", "2a", 0, 0, 0], ["Zr", "4e", 0.2444, 0.6675, 0.2521], ["Sn", "4e", 0.0053, 0.1356, 0.6386], ["Sn", "4e", 0.4108, 0.5434, 0.6415]], "relaxed_in": "r²SCAN", "starting_structure": "a guess, made by putting other elements into another crystal's structure, and relaxing or resizing it with learned potentials"}, "values": {"sites": {"La": {"Vzz_1e21_V_per_m2": 4.94, "asymmetry": 0.54, "Vzz_axis": "at 25° to its shortest bond (to Sn)", "isotope": "139La", "quadrupole_coupling_size_MHz": 24.6, "highest_NQR_line_MHz": 5.12}, "Zr1": {"Vzz_1e21_V_per_m2": 3.74, "asymmetry": 0.3, "isotope": "91Zr", "quadrupole_coupling_size_MHz": 15.9, "highest_NQR_line_MHz": 4.7}, "Zr2": {"Vzz_1e21_V_per_m2": 2.8, "asymmetry": 0.18, "isotope": "91Zr", "quadrupole_coupling_size_MHz": 11.9, "highest_NQR_line_MHz": 3.55}, "Sn1": {"Vzz_1e21_V_per_m2": 11.4, "asymmetry": 0.35}, "Sn2": {"Vzz_1e21_V_per_m2": 11.1, "asymmetry": 0.41}}}, "ground_state": {"method": "r²SCAN", "program": "dft", "energy_above_hull_meV_per_atom": 0, "magnetic_order": "ferromagnetic"}, "notes_on_the_results": {"notes": ["At Zr1, Zr2, Sn1 and Sn2, a coarser mesh of k-points may change the gradient by up to a quarter, or by 0.04 × 10²¹ V/m² where it is small.", "The remaining notes are on the crystal's structure and ground state.", "DFT often gives a metal weak moments that the real one lacks, so this one's may not be real."]}, "run_times": {"this_property": ["r²SCAN single point with electric field gradients, 2 runs (18 atoms, spin-polarised): 2.2 min (180 k-points) and 4.3 min (392 k-points) on 16 vCPUs (AMD EPYC)."]}}